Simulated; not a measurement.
{"material": "amorphous SiO₂/largely crystalline HfO₂ with an oxide layer of 75% P and 25% Al", "family": "dipole layers between amorphous silica and largely crystalline hafnia", "design": {"dopant": "P", "codopant": "Al", "share": 25}, "added_cations_1e14_per_cm2": {"Al": 1.81, "P": 5.44}, "method": "Learned potentials made this structure. NEP89 quenched the two films, and PET-MAD relaxed them, and then, with every mass set to 25 u, melted the middle of the stack at 5000 K, held it at 3200 K for 4.5 ps, cooled it to 1400 K in 9 ps and then to 100 K, and relaxed it. r²SCAN at 500 eV (PAW, Γ point, dipole correction) then relaxed it for up to 12 steps, towards 0.12 eV/Å. Atoms tagged 0 stayed where the potentials put them, and those tagged 2 moved as one body. The undoped stacks' and crystalline oxides' values were calculated beforehand in the DFT code, with the same PAW files. A threshold shift is the vacuum step of a blank, which is the same stack with a layer of HfO₂, less this stack's. In trials with P alone, no chain of bonds joined the silica to the hafnia in 3 of 16 cells. The shift of such a cell is that of two separate faces with the oxide between them, and not of a bonded gate stack.", "check_against_measurements": "This method missed its check: for six elements, differences between mean shifts were 0.32 V off, where 0.25 was allowed and predicting no change gives 0.44. That supports a large change's direction, and not its size. The other quantities are unchecked. Measured with Al alone, in other stacks: +40 mV for each 10¹⁴/cm² (Suarez-Segovia et al., IEEE Electron Device Letters), and +0.12 V for 0.56 nm of its oxide (Zheng et al., IEEE Transactions on Electron Devices, 2022). No measured shift was compared for P.", "limits": "There is no silicon channel, gate metal or fixed charge, and the layer was put at the interface by hand. The potentials have no explicit long-range electrostatics. PET-MAD's energies favour large dipoles more than r²SCAN's do, so it probably exaggerates differences between layers. The slab's free faces can set its gap. The melt's height is fixed by an assumed volume for each oxide, which the added thickness mostly repeats.", "note": "This is one small glass. Its step scatters from glass to glass by 0.6 to 1.2 V, depending on the layer, so only the mean of many is a prediction. A state's shares are as the DFT code divides it among the atoms, and another division would give other shares.", "zero_of_the_shifts": "The blank only adds HfO₂ to HfO₂, which should shift nothing, yet its vacuum step lies 0.26 ± 0.05 V from that of the stack with no layer, for an unknown cause. So the zero of these shifts is unsure by about that much, and those from the blank were mostly more negative than the measured ones.", "threshold_shift_of_all_cells_V": {"mean": -0.291, "standard_error": 0.093, "cells": 126, "mean_from_the_stack_with_no_layer": -0.027}, "r2SCAN": {"vacuum_step_hafnia_less_silica_eV": -2.457, "slab_gap_eV": 3.395, "highest_filled_state_shares": {"O": 0.96, "Si": 0.03, "Hf": 0.0, "P": 0.0, "Al": 0.01}, "lowest_empty_state_shares": {"O": 0.39, "Si": 0.0, "Hf": 0.61, "P": 0.0, "Al": 0.0}, "threshold_shift_V": 1.489, "largest_force_left_eV_per_angstrom": 0.461, "dopants": {"Al": {"effective_coordination_number": 3.87, "oxygen_bond_angstrom": 1.754, "share_of_its_oxygens_on_Si": 0.5, "share_of_its_oxygens_on_Hf": 0.25}, "P": {"effective_coordination_number": 3.86, "oxygen_bond_angstrom": 1.534, "share_of_its_oxygens_on_Si": 0.23, "share_of_its_oxygens_on_Hf": 0.5}}, "Si_O_Si_bridges": 42, "oxygens_on_one_Si": 12, "O_O_bonds": 0}, "structure_from_the_learned_potentials": {"cell_angstrom": [10.5, 10.5, 30.0], "elements": "O O O Si O O Si O O Si Si Si O O Si Si O Si O Si O Si Si Si O O Si O Si O O O Si Si O O Si O O Si O O Si O O O O O O O O O O Si O Si Si O O Si O O O O O O O O Si O O O O Hf Hf O O O O O O O O Hf Hf O O Hf O O O Hf O O O O Hf Hf O O O O Hf O Hf O O O Hf O Hf Hf O O O O O Hf Hf Hf O O O Hf Hf O O Hf O Hf O O O Hf O Hf O O O O Hf O Hf O O P P O O O Al P P O Al O O O O O O P O O O O P O O O", "tags": "01101111001111000100001000001101110101111011110100001100111001111000101021211221222121121211111111222211122221221211122112212211122222112112221111111111111111111111111111", "positions_angstrom": [[9.99, 1.163, 5.446], [7.382, 1.061, 11.334], [3.408, 8.035, 16.427], [6.334, 0.602, 7.235], [10.331, 8.263, 9.381], [5.14, 5.059, 11.716], [8.028, 3.051, 15.085], [0.554, 9.672, 11.385], [8.33, 4.993, 7.938], [7.31, 4.896, 9.202], [0.115, 1.683, 9.322], [4.51, 8.769, 9.994], [8.34, 9.292, 10.649], [0.177, 2.853, 10.444], [10.016, 8.405, 7.826], [2.273, 7.023, 7.056], [2.165, 5.665, 6.158], [6.076, 6.402, 11.413], [5.89, 4.426, 8.522], [10.462, 2.546, 6.235], [2.137, 4.033, 8.227], [7.879, 7.685, 6.012], [3.908, 4.036, 11.513], [8.198, 4.75, 6.321], [9.816, 9.944, 7.325], [5.176, 10.099, 6.683], [4.969, 8.501, 6.905], [7.59, 0.715, 6.217], [6.984, 1.059, 12.903], [6.898, 6.209, 10.014], [8.616, 7.689, 7.45], [4.38, 2.533, 11.06], [9.859, 4.258, 10.616], [9.849, 8.66, 10.879], [2.608, 6.528, 8.581], [8.297, 3.975, 10.112], [9.007, 10.452, 6.0], [9.554, 5.916, 14.392], [2.844, 4.779, 10.578], [7.885, 0.206, 10.002], [2.868, 0.49, 11.751], [3.49, 7.952, 6.461], [2.797, 9.373, 17.023], [9.764, 7.495, 11.915], [9.228, 0.928, 9.559], [5.363, 0.914, 12.859], [8.546, 9.016, 5.249], [9.641, 4.781, 12.097], [6.987, 0.029, 8.6], [0.841, 7.789, 7.105], [8.214, 6.169, 5.478], [1.482, 3.083, 5.874], [5.092, 7.698, 11.093], [4.415, 0.94, 11.51], [6.249, 7.796, 6.168], [5.566, 3.624, 7.123], [1.934, 5.207, 9.32], [7.166, 6.488, 12.579], [1.42, 0.722, 9.507], [2.477, 4.132, 6.642], [10.492, 2.224, 7.817], [7.483, 2.398, 13.729], [5.008, 10.31, 10.452], [2.875, 8.992, 10.067], [1.236, 4.623, 14.415], [5.664, 2.043, 7.436], [4.088, 3.887, 6.495], [4.992, 8.235, 8.494], [1.916, 10.186, 10.674], [6.736, 4.058, 6.074], [0.362, 5.292, 9.756], [9.41, 3.754, 5.891], [3.469, 0.392, 22.738], [8.801, 0.581, 20.663], [2.056, 5.649, 23.222], [3.372, 3.589, 15.349], [2.209, 9.02, 21.013], [8.677, 2.15, 24.702], [8.679, 9.146, 24.703], [2.288, 5.655, 21.17], [0.941, 0.399, 22.937], [6.192, 3.9, 22.938], [0.619, 9.15, 24.749], [0.909, 2.268, 18.962], [9.973, 0.398, 24.329], [4.768, 5.696, 21.124], [6.058, 9.85, 18.778], [2.057, 9.149, 23.223], [7.17, 4.385, 15.45], [8.678, 5.65, 24.704], [9.605, 3.491, 15.042], [9.029, 3.843, 20.634], [10.141, 2.096, 20.673], [1.644, 2.145, 14.222], [6.965, 7.599, 19.703], [4.666, 4.084, 19.151], [3.427, 7.307, 20.57], [5.962, 5.642, 19.567], [8.72, 7.393, 22.745], [3.427, 9.147, 24.696], [8.721, 0.394, 22.746], [0.619, 2.15, 24.75], [0.878, 8.858, 19.119], [3.122, 9.497, 18.631], [0.688, 5.556, 18.5], [6.193, 0.401, 22.937], [3.468, 3.896, 22.739], [0.94, 3.899, 22.934], [4.72, 7.399, 24.324], [10.13, 5.597, 20.585], [7.309, 9.15, 23.23], [2.055, 2.15, 23.222], [7.288, 9.543, 21.029], [5.867, 2.149, 24.751], [4.917, 8.842, 20.767], [1.154, 0.364, 19.586], [7.594, 5.431, 20.878], [4.72, 0.398, 24.323], [9.973, 3.898, 24.328], [1.167, 0.92, 15.809], [9.934, 3.784, 18.787], [0.942, 7.398, 22.936], [6.194, 7.4, 22.939], [3.375, 4.039, 20.701], [4.72, 3.899, 24.323], [5.867, 5.648, 24.751], [8.2, 0.835, 18.653], [3.447, 3.402, 17.484], [7.633, 2.214, 21.069], [7.307, 2.15, 23.229], [3.426, 2.147, 24.693], [3.428, 5.65, 24.694], [0.62, 5.648, 24.749], [9.973, 7.398, 24.328], [2.46, 2.167, 21.129], [8.954, 7.225, 20.484], [3.47, 7.395, 22.738], [1.925, 3.99, 19.242], [9.777, 9.143, 20.456], [8.718, 3.897, 22.746], [7.308, 5.65, 23.231], [5.867, 9.151, 24.75], [3.098, 0.35, 20.249], [9.94, 7.289, 18.706], [7.927, 2.086, 16.422], [6.232, 9.012, 19.963], [8.61, 0.934, 17.213], [2.972, 0.152, 16.042], [2.668, 5.315, 17.353], [10.12, 1.191, 17.278], [3.883, 6.582, 17.189], [10.342, 4.892, 15.124], [8.794, 9.84, 14.802], [10.01, 0.278, 14.701], [8.913, 6.261, 12.74], [5.412, 3.292, 16.811], [8.271, 10.162, 16.371], [3.036, 3.809, 12.917], [8.955, 8.405, 14.687], [5.269, 5.773, 16.362], [7.657, 10.385, 13.85], [2.365, 3.485, 14.254], [1.109, 9.421, 17.121], [0.061, 5.285, 16.56], [3.285, 1.783, 18.812], [4.555, 6.892, 18.816], [6.19, 4.59, 16.66], [1.906, 7.129, 19.142], [1.604, 2.496, 17.001], [7.03, 4.907, 17.909]]}, "structure_after_r2SCAN": {"cell_angstrom": [10.5, 10.5, 30.0], "elements": "O O O Si O O Si O O Si Si Si O O Si Si O Si O Si O Si Si Si O O Si O Si O O O Si Si O O Si O O Si O O Si O O O O O O O O O O Si O Si Si O O Si O O O O O O O O Si O O O O Hf Hf O O O O O O O O Hf Hf O O Hf O O O Hf O O O O Hf Hf O O O O Hf O Hf O O O Hf O Hf Hf O O O O O Hf Hf Hf O O O Hf Hf O O Hf O Hf O O O Hf O Hf O O O O Hf O Hf O O P P O O O Al P P O Al O O O O O O P O O O O P O O O", "tags": "01101111001111000100001000001101110101111011110100001100111001111000101021211221222121121211111111222211122221221211122112212211122222112112221111111111111111111111111111", "positions_angstrom": [[9.99, 1.163, 5.446], [7.238, 1.148, 11.151], [3.052, 7.893, 15.986], [6.334, 0.602, 7.235], [10.307, 8.288, 9.382], [5.081, 4.997, 11.664], [7.905, 3.091, 14.82], [0.524, 9.661, 11.401], [8.33, 4.993, 7.938], [7.31, 4.896, 9.202], [0.117, 1.683, 9.315], [4.463, 8.735, 9.979], [8.32, 9.345, 10.69], [0.185, 2.858, 10.437], [10.016, 8.405, 7.826], [2.273, 7.023, 7.056], [2.165, 5.665, 6.158], [6.023, 6.355, 11.395], [5.89, 4.426, 8.522], [10.462, 2.546, 6.235], [2.137, 4.033, 8.227], [7.879, 7.685, 6.012], [3.838, 4.012, 11.368], [8.198, 4.75, 6.321], [9.816, 9.944, 7.325], [5.176, 10.099, 6.683], [4.969, 8.501, 6.905], [7.59, 0.715, 6.217], [6.802, 1.187, 12.687], [6.889, 6.201, 10.019], [8.616, 7.689, 7.45], [4.266, 2.542, 10.793], [9.838, 4.254, 10.591], [9.814, 8.673, 10.873], [2.608, 6.528, 8.581], [8.28, 3.948, 10.097], [9.007, 10.452, 6.0], [9.612, 5.899, 14.331], [2.787, 4.871, 10.552], [7.882, 0.222, 9.96], [2.793, 0.508, 11.677], [3.49, 7.952, 6.461], [2.364, 9.19, 16.591], [9.715, 7.467, 11.856], [9.24, 0.929, 9.568], [5.194, 1.097, 12.713], [8.546, 9.016, 5.249], [9.611, 4.786, 12.07], [6.987, 0.029, 8.6], [0.841, 7.789, 7.105], [8.214, 6.169, 5.478], [1.482, 3.083, 5.874], [5.05, 7.664, 11.079], [4.303, 0.982, 11.342], [6.249, 7.796, 6.168], [5.566, 3.624, 7.123], [1.882, 5.227, 9.284], [7.097, 6.387, 12.579], [1.391, 0.68, 9.46], [2.477, 4.132, 6.642], [10.492, 2.224, 7.817], [7.361, 2.543, 13.432], [4.932, 10.295, 10.388], [2.827, 8.944, 10.066], [1.216, 4.44, 14.345], [5.664, 2.043, 7.436], [4.088, 3.887, 6.495], [4.992, 8.235, 8.494], [1.862, 10.15, 10.634], [6.736, 4.058, 6.074], [0.305, 5.295, 9.7], [9.41, 3.754, 5.891], [2.695, 0.336, 22.206], [8.154, 0.506, 20.165], [1.282, 5.593, 22.69], [3.214, 2.896, 14.975], [1.475, 8.891, 20.511], [7.903, 2.094, 24.17], [7.905, 9.09, 24.171], [1.499, 5.565, 20.561], [0.167, 0.343, 22.405], [5.418, 3.844, 22.406], [-0.155, 9.094, 24.217], [0.366, 2.259, 18.587], [9.199, 0.342, 23.797], [4.024, 5.662, 20.67], [5.419, 9.786, 18.234], [1.283, 9.093, 22.691], [7.18, 4.43, 15.408], [7.904, 5.594, 24.172], [9.498, 3.43, 14.875], [8.124, 3.736, 20.059], [9.389, 2.044, 20.208], [1.224, 1.994, 13.805], [6.288, 7.566, 19.211], [4.233, 3.937, 18.819], [2.738, 7.255, 20.039], [5.302, 5.596, 19.173], [7.946, 7.337, 22.213], [2.653, 9.091, 24.164], [7.947, 0.338, 22.214], [-0.156, 2.094, 24.218], [0.286, 8.817, 18.617], [2.554, 9.363, 18.225], [-0.019, 5.511, 18.493], [5.419, 0.345, 22.405], [2.694, 3.84, 22.207], [0.166, 3.843, 22.402], [3.946, 7.343, 23.792], [9.273, 5.534, 20.212], [6.535, 9.094, 22.698], [1.281, 2.094, 22.69], [6.594, 9.49, 20.522], [5.092, 2.093, 24.219], [4.237, 8.842, 20.272], [0.615, 0.317, 19.061], [6.823, 5.45, 20.544], [3.946, 0.342, 23.791], [9.199, 3.842, 23.796], [0.814, 0.776, 15.424], [9.385, 3.706, 18.418], [0.168, 7.342, 22.404], [5.42, 7.344, 22.407], [2.751, 3.94, 20.166], [3.946, 3.843, 23.791], [5.093, 5.592, 24.219], [7.648, 0.746, 18.179], [3.228, 3.15, 17.036], [6.852, 2.134, 20.548], [6.533, 2.094, 22.697], [2.652, 2.091, 24.161], [2.653, 5.594, 24.162], [-0.154, 5.592, 24.217], [9.199, 7.342, 23.796], [1.62, 2.161, 20.552], [8.208, 7.264, 20.041], [2.696, 7.339, 22.206], [1.492, 3.972, 18.59], [9.13, 9.149, 19.976], [7.944, 3.841, 22.214], [6.534, 5.594, 22.699], [5.093, 9.095, 24.218], [2.53, 0.258, 19.813], [9.302, 7.248, 18.341], [7.585, 1.956, 15.967], [5.545, 8.976, 19.438], [8.201, 0.812, 16.788], [2.599, -0.007, 15.659], [2.874, 4.979, 16.595], [9.699, 1.08, 16.902], [3.677, 6.478, 16.686], [10.321, 4.788, 15.013], [8.422, 9.699, 14.442], [9.698, 0.036, 14.355], [8.859, 6.273, 12.715], [5.255, 3.286, 16.467], [7.919, 10.0, 16.011], [2.874, 3.653, 12.69], [8.422, 8.258, 14.254], [5.402, 5.853, 16.424], [7.339, 10.432, 13.588], [2.159, 3.188, 13.946], [0.668, 9.257, 16.621], [0.024, 5.13, 16.465], [3.117, 1.653, 18.62], [3.944, 6.858, 18.408], [6.131, 4.513, 16.568], [1.317, 7.064, 18.544], [1.292, 2.236, 16.723], [6.844, 4.577, 17.964]]}, "run_times": ["melt and quench of 2 cells with the learned potential PET-MAD, 64 runs (170 atoms): 2,314 to 6,516 s each on 4 vCPUs (AMD EPYC, Intel Xeon).", "r²SCAN relaxation, 128 runs (170 atoms): 113 to 1,440 s each on 16 vCPUs (AMD EPYC, Intel Xeon).", "HSE06 single point, 3 runs (170 atoms): 576 to 967 s each on 16 vCPUs (AMD EPYC, Intel Xeon)."]}